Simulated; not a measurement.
{"formula": "C15H13F", "space_group": "Cc", "property": "band gap", "method": {"name": "HSE06, without phonons or spin–orbit coupling, but for the values that name the coupling", "program": "dft", "known_error": "In our tests on crystals of molecules or rare-gas atoms, HSE06's gap was 2 to 4.6 eV narrower than our G₀W₀'s and 3.8 narrower than one measured band gap, though 0.3 above one edge of absorption."}, "notes": ["HSE06's band edges were sought on its k-mesh, at points where the ground state's bands lie at or near their edges, and where its own levels pointed to a narrower gap. So a place that symmetry doesn't fix is usually taken from those bands, and is only rough.", "Coordinates of k are in the reciprocal axes of the conventional cell."], "values": {"band_gap_eV": 4.23, "gap_type": "indirect, but nearly direct", "valence_top_at": "near k = (0.33, 1, −0.42)", "conduction_bottom_at": "Γ", "least_direct_gap_eV": 4.25, "least_direct_gap_at": "Γ", "band_gap_with_spin_orbit_eV": 4.23}, "structure": {"cell": {"a": 7.68, "b": 17.236, "c": 8.01, "beta": 92.86}, "sites": [["C", "4a", 0, 0.0322, 0], ["C", "4a", 0.0069, 0.2703, 0.5576], ["C", "4a", 0.0523, 0.0901, 0.1128], ["C", "4a", 0.1819, 0.2661, 0.5575], ["C", "4a", 0.2371, 0.1378, 0.7001], ["C", "4a", 0.2416, 0.3942, 0.4235], ["C", "4a", 0.2718, 0.1904, 0.5732], ["C", "4a", 0.291, 0.3361, 0.5386], ["C", "4a", 0.3241, 0.0671, 0.7116], ["C", "4a", 0.3456, 0.4591, 0.4036], ["C", "4a", 0.3718, 0.291, 0.0524], ["C", "4a", 0.3987, 0.1708, 0.4608], ["C", "4a", 0.4499, 0.3443, 0.6307], ["C", "4a", 0.4456, 0.0472, 0.596], ["C", "4a", 0.4832, 0.0997, 0.4706], ["H", "4a", 0.0118, 0.5084, 0.1038], ["H", "4a", 0.0791, 0.4145, 0.8805], ["H", "4a", 0.0804, 0.0188, 0.4859], ["H", "4a", 0.1743, 0.0848, 0.1859], ["H", "4a", 0.1223, 0.3877, 0.3472], ["H", "4a", 0.1433, 0.1525, 0.792], ["H", "4a", 0.2793, 0.2795, 0.9469], ["H", "4a", 0.2969, 0.2904, 0.1651], ["H", "4a", 0.2977, 0.028, 0.813], ["H", "4a", 0.3077, 0.5024, 0.3105], ["H", "4a", 0.4306, 0.212, 0.3648], ["H", "4a", 0.4273, 0.3485, 0.0385], ["H", "4a", 0.4933, 0.2989, 0.717], ["F", "4a", 0.4316, 0.1583, 0.058]], "relaxed_in": "r²SCAN+rVV10", "starting_structure": "a measured one from the Crystallography Open Database"}, "ground_state": {"method": "r²SCAN+rVV10", "program": "dft", "energy_above_hull_meV_per_atom": 170, "band_gap_eV": 3.45, "magnetic_order": "none"}, "notes_on_the_results": {"notes": ["Spin–orbit coupling doesn't change the gap in r²SCAN on this structure, and so is taken not to change HSE06's.", "The remaining notes are on the crystal's structure and ground state.", "Its volume ends 6% smaller than in the measured structure from which it began. The calculation leaves out thermal and zero-point expansion."]}, "run_times": {"this_property": ["HSE06 single point with band energies (58 atoms, 12 k-points, bands at 6 k-points): 32 s on 16 vCPUs (AMD EPYC).", "r²SCAN single point, 2 runs (58 atoms): 8 s (3×3×3 k-mesh) and 33 s (90 k-points) on 16 vCPUs.", "r²SCAN single point with band energies, 2 runs (58 atoms, 3×3×3 k-mesh): 14 s (bands at 24 k-points) and 32 s (bands at 65 k-points) on 16 vCPUs (AMD EPYC).", "r²SCAN+SOC single point with band energies (58 atoms, 3×3×3 k-mesh, with a search for the band edges over many further k-points): 90 s on 16 vCPUs (AMD EPYC).", "Together these used 56 vCPU-minutes.", "Of these, the runs added for a study of the band edges with spin–orbit coupling (methods run: r²SCAN, r²SCAN+SOC) used 47 vCPU-minutes.", "A calculation may also rest on runs that weren't added for it."]}}